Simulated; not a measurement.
{"formula": "LaNbO3(TeO3)", "space_group": "P-1", "property": "electric field gradients and quadrupole couplings", "method": {"name": "r²SCAN", "program": "dft", "known_error": "In our tests on 74 crystals, 83 quadrupole couplings of various elements lay typically 10% from the measured ones, and within 25% four times in five, though small ones can be far off."}, "notes": ["The gradients are for atoms at rest. Vzz is the tensor's principal value of largest size. A coupling is the size of eQVzz/h, for the isotope's tabulated quadrupole moment Q (Stone, IAEA, INDC(NDS)-0833, 2021). A site's number counts its element's sites in the structure's order.", "Spin–orbit coupling is left out, which can move the gradients at and beside Te. In our tests it moved some heavy elements' by next to nothing, and Bi's in Bi₂Se₃ by over half.", "The remaining notes are on the crystal's structure and ground state.", "In a wide-gap oxide of Ti, V, Nb, Ta, Mo or W, the gap in r²SCAN is typically 0 to 15% below the measured edge of absorption, by our tests."], "caution": "Some of these results are doubtful; see the notes after them.", "values": {"sites": {"La1": {"Vzz_1e21_V_per_m2": -8.34, "asymmetry": 0.81, "isotope": "139La", "quadrupole_coupling_size_MHz": 41.5, "highest_NQR_line_MHz": 8.27}, "La2": {"Vzz_1e21_V_per_m2": -9.19, "asymmetry": 0.51, "isotope": "139La", "quadrupole_coupling_size_MHz": 45.8, "highest_NQR_line_MHz": 9.54}, "Nb1": {"Vzz_1e21_V_per_m2": -3.12, "asymmetry": 0.58, "Vzz_axis": "at 47° to its shortest bond (to O)", "isotope": "93Nb", "quadrupole_coupling_size_MHz": 24.2, "highest_NQR_line_MHz": 3.91}, "Nb2": {"Vzz_1e21_V_per_m2": 5.1, "asymmetry": 0.8, "Vzz_axis": "at 30° to its shortest bond (to O)", "isotope": "93Nb", "quadrupole_coupling_size_MHz": 39.5, "highest_NQR_line_MHz": 6.23}, "Te1": {"Vzz_1e21_V_per_m2": -48.6, "asymmetry": 0.09}, "Te2": {"Vzz_1e21_V_per_m2": -44.9, "asymmetry": 0.07}, "O1": {"Vzz_1e21_V_per_m2": 11.0, "asymmetry": 0.3, "isotope": "17O", "quadrupole_coupling_size_MHz": 6.79, "highest_NQR_line_MHz": 2.0}, "O2": {"Vzz_1e21_V_per_m2": 10.6, "asymmetry": 0.23, "isotope": "17O", "quadrupole_coupling_size_MHz": 6.58, "highest_NQR_line_MHz": 1.95}, "O3": {"Vzz_1e21_V_per_m2": 10.2, "asymmetry": 0.12, "isotope": "17O", "quadrupole_coupling_size_MHz": 6.31, "highest_NQR_line_MHz": 1.89}, "O4": {"Vzz_1e21_V_per_m2": 10.1, "asymmetry": 0.14, "isotope": "17O", "quadrupole_coupling_size_MHz": 6.27, "highest_NQR_line_MHz": 1.87}, "O5": {"Vzz_1e21_V_per_m2": 3.14, "asymmetry": 0.71, "isotope": "17O", "quadrupole_coupling_size_MHz": 1.94, "highest_NQR_line_MHz": 0.539}, "O6": {"Vzz_1e21_V_per_m2": 1.91, "asymmetry": 0.53, "isotope": "17O", "quadrupole_coupling_size_MHz": 1.18, "highest_NQR_line_MHz": 0.339}, "O7": {"Vzz_1e21_V_per_m2": -1.12, "asymmetry": 0.42, "isotope": "17O", "quadrupole_coupling_size_MHz": 0.695, "highest_NQR_line_MHz": 0.202}, "O8": {"Vzz_1e21_V_per_m2": 9.64, "asymmetry": 0.17, "isotope": "17O", "quadrupole_coupling_size_MHz": 5.96, "highest_NQR_line_MHz": 1.78}, "O9": {"Vzz_1e21_V_per_m2": 9.43, "asymmetry": 0.13, "isotope": "17O", "quadrupole_coupling_size_MHz": 5.84, "highest_NQR_line_MHz": 1.75}, "O10": {"Vzz_1e21_V_per_m2": 2.82, "asymmetry": 0.38, "isotope": "17O", "quadrupole_coupling_size_MHz": 1.75, "highest_NQR_line_MHz": 0.51}, "O11": {"Vzz_1e21_V_per_m2": -1.13, "asymmetry": 0.82, "isotope": "17O", "quadrupole_coupling_size_MHz": 0.702, "highest_NQR_line_MHz": 0.191}, "O12": {"Vzz_1e21_V_per_m2": 2.35, "asymmetry": 0.51, "isotope": "17O", "quadrupole_coupling_size_MHz": 1.45, "highest_NQR_line_MHz": 0.416}}}, "structure": {"cell": {"a": 6.81, "b": 7.438, "c": 10.794, "alpha": 79.72, "beta": 76.99, "gamma": 89.75}, "sites": [["La", "2i", 0.1713, 0.2158, 0.1546], ["La", "2i", 0.2608, 0.3601, 0.495], ["Nb", "2i", 0.315, 0.0445, 0.8027], ["Nb", "2i", 0.3261, 0.5402, 0.8003], ["Te", "2i", 0.1696, 0.7012, 0.2003], ["Te", "2i", 0.236, 0.87, 0.4977], ["O", "2i", 0.0004, 0.101, 0.7874], ["O", "2i", 0.0072, 0.4804, 0.8195], ["O", "2i", 0.0319, 0.1787, 0.4043], ["O", "2i", 0.1058, 0.6269, 0.3837], ["O", "2i", 0.2131, 0.7848, 0.8179], ["O", "2i", 0.2493, 0.0663, 0.969], ["O", "2i", 0.3177, 0.4459, 0.9643], ["O", "2i", 0.3185, 0.0419, 0.5895], ["O", "2i", 0.3486, 0.6509, 0.5731], ["O", "2i", 0.3564, 0.3149, 0.7193], ["O", "2i", 0.3956, 0.3897, 0.2583], ["O", "2i", 0.4156, 1.0019, 0.2193]], "relaxed_in": "r²SCAN", "starting_structure": "a measured one from the Crystallography Open Database"}, "ground_state": {"method": "r²SCAN", "program": "dft", "energy_above_hull_meV_per_atom": 0, "magnetic_order": "none"}, "notes_on_the_results": {"notes": ["By Löwdin's projections, Nb1's d orbitals hold 3.08 electrons, and dxy + dx²−y² − (dxz + dyz)/2 − dz² is −0.10, with z along the axis of Vzz; Nb2's d orbitals hold 3.07 electrons, and dxy + dx²−y² − (dxz + dyz)/2 − dz² is −0.06, with z along the axis of Vzz. These counts move charge from anions to cations, so they compare only between sites with like neighbours, and to about 0.03 electron. A positive imbalance makes Vzz more positive, but uneven p orbitals, which aren't counted, often outweigh it.", "Where the asymmetry is near 1, Vzz's sign and axis say little."]}, "run_times": {"this_property": ["r²SCAN single point with electric field gradients (36 atoms, 84 k-points): 24 s on 16 vCPUs (AMD EPYC).", "r²SCAN single point (36 atoms, 84 k-points): 38 s on 16 vCPUs (AMD EPYC).", "Together these used 17 vCPU-minutes."]}}